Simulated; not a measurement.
{"title": "On GaF₃(01-12) at its fivefold site, SiCl₄ hands one Cl to one Ga atom that has 2 already, and leaves with one of the surface's halogen atoms", "sort": "barrier of a ligand exchange", "process": "A model of a step in thermal atomic layer etching. Materials and reagents are varied systematically, so this pair needn't be a known or workable etch.", "equation": "F* + SiCl₄ → Cl* + SiFCl₃", "notation": "A star marks what is bound to the surface. Each gas is the one written molecule, though some would condense or form dimers, as those of Al and Ga do strongly.", "surface": "GaF₃(01-12) at its fivefold site. The reacting atom is one of the top Ga atoms, chosen for its low coordination. Before any exchange it has 5 F as neighbours, of which no F is terminal. Only paths that hand the ligand to that atom were searched. It already carries 2 Cl in place of as many of the surface's F, in the lowest form that a search with the potential and DFT's relaxations found. That state may be metastable, since the learned potential met a form 0.73 eV below its own lowest, in which a ligand was no longer bonded to the reacting atom, and which DFT didn't calculate.", "series": [{"series": "On fluorides and fluorinated surfaces, SiCl₄ hands one Cl to a metal atom that has 2 already, and leaves with one of the surface's halogen atoms", "what_changes": "the surface", "here": "GaF₃(01-12) at its fivefold site"}, {"series": "On GaF₃(01-12) at its fivefold site, a reagent hands one Cl to one Ga atom that has 2 already, and leaves with one of the surface's halogen atoms", "what_changes": "the reagent", "here": "SiCl₄"}, {"series": "On GaF₃(01-12) at its fivefold site, SiCl₄ hands one Cl after another to one Ga atom", "what_changes": "the number that the atom has already", "here": 2}], "method": {"slab": "The slab was cut from the crystal, at r²SCAN+rVV10's lattice, as a stoichiometric and nonpolar one whose ending the learned potential PET-MAD chose. Both its sides were relaxed in r²SCAN+rVV10 before its lowest atoms were held. For this record DFT relaxed all but the 56 held atoms of the slab's 192 (Ga₄₈Cl₂F₁₄₂), in a periodic cell of 14.21 by 14.21 Å at 86° (2.01 nm²) that is 27.5 Å high.", "dft": "Plane-wave PAW DFT, with a cutoff of 570 eV (around which the plane waves fade out), the Γ point alone, Gaussian smearing of 0.02 eV and a dipole correction. Each gas is one molecule in a box, at the same cutoff. Structures were converged on r²SCAN+rVV10's own forces, to 0.03 eV/Å unless a doubt says otherwise, by our optimiser, in which a learned potential only chooses the next point. Each energy is then a single point with a search for lower electronic states, magnetic ones included. The values in HSE06-D3(BJ), rev-vdW-DF2, RPBE and ωB97M-V are such single points on r²SCAN+rVV10's structures, and not those methods' own minima or saddles. RPBE has no dispersion term, so can put a state that dispersion binds, as it does a large adsorbed molecule, far too high.", "search": "Paths were searched with the potential PET-MAD (PET-MAD-S 1.6, learned from r²SCAN without spin), with D3(BJ) added. From 64 choices of reacting atoms it relaxed 200 poses with the bonds half made, tried to climb from 36 of them to saddles, and drove the bonds from 52 other starts, and found 3 paths, repeats included. The choices were of these sorts: Si goes to a terminal F that isn't bonded to that Ga atom; Si goes to a bridging F of the same Ga atom; Si goes to a bridging F that isn't bonded to that Ga atom. 3 of the lowest paths were then tried in DFT. The record gives one that runs downhill from the gas if there is one, and otherwise the lowest, preferring those without side reactions. Each saddle has a negative curvature in DFT, and was followed down on both sides. A lower path, or another reaction altogether, may exist. Any barrier between the gas and the path's start wasn't searched for in DFT. Where a path's products lie above its saddle, it was ranked mostly by their energy in the potential.", "zero_point_terms": "They are harmonic, from the vibrations of 14 atoms at and around the reacting bonds, with all the others held.", "warnings": "The optimiser's points go through the program's interface for dynamics, which can warn of a trajectory's energy whenever the search jumps to an unrelated structure. A real change of electronic state at a given structure shows against its single point, and is then listed as a doubt."}, "known_errors": ["This sort missed our check against the temperatures at which chlorosilanes begin to exchange Cl for F on fluoride powders, which tests only an order. Over 14 cases, the path's highest point over the free reagent in r²SCAN+rVV10 put 16 of 22 like pairs (73%) in the measured order, where the mark was 75% and chance gives 50%. No other reagent or sort of surface was tested. Si(CH₃)₄, which doesn't react, lay above SiCl₄ on 5 of the 5 fluorides that have both values, where the mark was 5 of 6. No single step's measured barrier was found.", "A search with twice the effort and another seed led DFT to a highest saddle or a product over 0.1 eV lower in 8 of 28 repeated cases (by up to 1.19 eV), and to another sort of outcome in 3. On bare oxides alone, it found a lower one in 4 of 7. A finer k-mesh changed 14 cases' energies by 0.003 eV on average (0.4% of their mean size), and by at most 0.01.", "Molecules and crystals passed our check of the changes between like cases, against measured or tabulated enthalpies, which include the vibrations that these energies lack. r²SCAN+rVV10's mean errors, with their shares of the enthalpies' mean size, were 0.17 eV (5%) for 19 sublimations of halides, 0.10 eV (9%) for 13 gaseous dimers and adducts, 0.31 eV (33%) for 9 gas reactions that each exchange two to four F for Cl (half of it from InF₃ alone) and 0.33 eV (35%) for 4 reactions that form gaseous acetylacetonates. In the first two groups its values mostly lie above the enthalpies. On r²SCAN+rVV10's structures the four shares were 4, 8, 50 and 52% in HSE06-D3(BJ); 11, 10, 39 and 46% in rev-vdW-DF2; 43, 42, 41 and 53% in RPBE; 4, 5, 35 and 24% in ωB97M-V.", "Energies are electronic ones, extrapolated to no smearing, with no zero-point, thermal or entropy terms and no spin–orbit coupling. They hold for this slab and coverage, and the slab's size wasn't varied for this case.", "No deeper bound state was searched for in this case."], "doubts": ["Some of these results are doubtful; see the notes after them."], "reacting_bonds": {"site_and_mechanism": "Si goes to a terminal F that isn't bonded to that Ga atom", "bonds_to_form": ["Cl196–Ga44", "Si193–F181"], "bonds_to_break": ["Si193–Cl196"]}, "outcome": "Two saddles were found on the path.", "values": [{"quantity": "barrier, with further reactions", "definition": "The energy of saddle 2 less that of intermediate 1. It's the path's largest rise from a minimum to a later saddle. It isn't that of the equation as written, since other bonds have changed too (in saddle 2, Ga44–Cl191 parted; in intermediate 1, Ga44–Cl191 parted).", "eV": {"r²SCAN+rVV10": 0.59, "HSE06-D3(BJ)": 0.62, "rev-vdW-DF2": 0.58, "RPBE": 0.89, "ωB97M-V": 0.59}, "agreement": "The slab's 4 methods with dispersion span 0.04 eV, or 7% of r²SCAN+rVV10's value.", "zero_point_term_to_add_eV": {"r²SCAN+rVV10": 0.0}}, {"quantity": "saddle's energy from the gas, with further reactions", "definition": "The energy of saddle 2 less that of the reactants apart. It's negative where the saddle lies below the gas's level. It isn't that of the equation as written, since other bonds have changed too (in saddle 2, Ga44–Cl191 parted).", "eV": {"r²SCAN+rVV10": -0.18, "HSE06-D3(BJ)": -0.06, "rev-vdW-DF2": 0.02, "RPBE": 1.15, "ωB97M-V": -0.17}, "agreement": "The slab's 4 methods with dispersion lie on both sides of zero, and span 0.20 eV, or 111% of r²SCAN+rVV10's value. RPBE, without dispersion, has the opposite sign to r²SCAN+rVV10.", "zero_point_term_to_add_eV": {"r²SCAN+rVV10": 0.01}}, {"quantity": "reverse barrier, with further reactions", "definition": "The energy of saddle 2 less that of the path's end. It's the largest such rise on the way back from the path's end. It isn't that of the equation as written, since other bonds have changed too (in saddle 2, Ga44–Cl191 parted; in the path's end, Ga44–Cl191 parted).", "eV": {"r²SCAN+rVV10": 0.83, "HSE06-D3(BJ)": 0.85, "rev-vdW-DF2": 0.79, "RPBE": 0.94, "ωB97M-V": 0.9}, "agreement": "The slab's 4 methods with dispersion span 0.11 eV, or 13% of r²SCAN+rVV10's value.", "zero_point_term_to_add_eV": {"r²SCAN+rVV10": -0.01}}, {"quantity": "largest rise, with further reactions", "definition": "Each method's own largest rise from one state to a later one, between the reactants and the products, among the states that it calculated. In r²SCAN+rVV10 it's from intermediate 1 to saddle 2. It isn't that of the equation as written, since other bonds have changed too (in saddle 2, Ga44–Cl191 parted; in intermediate 1, Ga44–Cl191 parted).", "eV": {"r²SCAN+rVV10": 0.59, "HSE06-D3(BJ)": 0.62, "rev-vdW-DF2": 0.58, "RPBE": 1.15, "ωB97M-V": 0.59}, "agreement": "The slab's 4 methods with dispersion span 0.04 eV, or 7% of r²SCAN+rVV10's value.", "zero_point_term_to_add_eV": {"r²SCAN+rVV10": 0.0}}, {"quantity": "adsorption energy", "definition": "The energy of the adsorbed complex less that of the reactants apart. It's negative where the gas binds, before it reacts. Only places near the reacting sites were searched.", "eV": {"r²SCAN+rVV10": -0.75, "HSE06-D3(BJ)": -0.65, "rev-vdW-DF2": -0.55, "RPBE": 0.44, "ωB97M-V": -0.72}, "agreement": "The slab's 4 methods with dispersion agree on the sign, and span 0.20 eV, or 27% of r²SCAN+rVV10's value. RPBE, without dispersion, has the opposite sign to r²SCAN+rVV10.", "zero_point_term_to_add_eV": {"r²SCAN+rVV10": 0.02}}, {"quantity": "reaction energy, with further reactions", "definition": "The energy of the products apart less that of the reactants apart. It's negative where the step releases energy. The surface after was relaxed from this path's end, and may not be in its lowest form. It isn't that of the equation as written, since other bonds have changed too (in the surface after the step, Ga44–Cl191 parted).", "eV": {"r²SCAN+rVV10": -0.83, "HSE06-D3(BJ)": -0.83, "rev-vdW-DF2": -0.78, "RPBE": -0.7, "ωB97M-V": -0.89}, "agreement": "The slab's 4 methods with dispersion agree on the sign, and span 0.11 eV, or 13% of r²SCAN+rVV10's value. RPBE, without dispersion, has the same sign as r²SCAN+rVV10.", "zero_point_term_to_add_eV": {"r²SCAN+rVV10": 0.0}}, {"quantity": "reaction energy before anything leaves, with further reactions", "definition": "The energy of the path's end less that of the reactants apart. It isn't that of the equation as written, since other bonds have changed too (in the path's end, Ga44–Cl191 parted).", "eV": {"r²SCAN+rVV10": -1.01, "HSE06-D3(BJ)": -0.9, "rev-vdW-DF2": -0.77, "RPBE": 0.21, "ωB97M-V": -1.07}, "agreement": "The slab's 4 methods with dispersion agree on the sign, and span 0.30 eV, or 30% of r²SCAN+rVV10's value. RPBE, without dispersion, has the opposite sign to r²SCAN+rVV10.", "zero_point_term_to_add_eV": {"r²SCAN+rVV10": 0.02}}, {"quantity": "desorption energy of what leaves, with further reactions", "definition": "The energy of the products apart less that of the path's end. It includes the surface's relaxation afterwards, and no barrier to it was searched for. It isn't that of the equation as written, since other bonds have changed too (in the surface after the step, Ga44–Cl191 parted; in the path's end, Ga44–Cl191 parted).", "eV": {"r²SCAN+rVV10": 0.18, "HSE06-D3(BJ)": 0.08, "rev-vdW-DF2": -0.01, "RPBE": -0.91, "ωB97M-V": 0.18}, "agreement": "The slab's 4 methods with dispersion lie on both sides of zero, and span 0.19 eV, or 106% of r²SCAN+rVV10's value. RPBE, without dispersion, has the opposite sign to r²SCAN+rVV10.", "zero_point_term_to_add_eV": {"r²SCAN+rVV10": -0.02}}], "notes": ["Once the gas had left, the ligand moved to another atom, from Ga44 to Ga45.", "Where two minima follow each other on the path, the saddle between them wasn't located. They can differ in conformation or in bonding.", "No rate is given, since the barrier or the vibrations that were calculated don't support one."], "states": {"about": "All of these are r²SCAN+rVV10's, unless a key names another method. An atom's number is its place in the cell, and a bonded neighbour is any atom within about 1.3 times the sum of the covalent radii, which at a saddle can be a mere contact. Energies count from the surface before the step, with any arriving gas far away. An imaginary wavenumber is from DFT's curvature along a direction that the optimiser's model gave, so its size is a lower limit. A slab's gap and edges are those of the whole thin slab at its k-points, surface states and underside included, so they aren't the material's own. Where a molecule has no bound empty level, its LUMO is a state of its box. The dipole is the whole cell's, and is positive where its positive end is on top.", "in_order": [{"state": "the surface before the step", "is": "a minimum", "bonded_neighbours_Å": {"Ga44": "F171 1.88, F170 1.89, F174 1.91, F172 1.91, Cl192 2.26, Cl191 2.58", "F181": "Ga45 1.74"}, "bader_charges_e": {"Ga44": 2.07, "F181": -0.72}, "gap_eV": {"r²SCAN+rVV10": 4.0, "HSE06-D3(BJ)": 5.22}, "band_edges_from_the_vacuum_eV": {"r²SCAN+rVV10": {"highest_filled": -9.48, "lowest_empty": -5.48}, "HSE06-D3(BJ)": {"highest_filled": -10.32, "lowest_empty": -5.11}}, "dipole_e_Å": 0.35}, {"state": "the arriving gas", "is": "a molecule of SiCl₄", "lengths_Å": {"Si193–Cl196": 2.02}, "bonded_neighbours_Å": {"Si193": "Cl197 2.02, Cl194 2.02, Cl195 2.02, Cl196 2.02", "Cl196": "Si193 2.02"}, "bader_charges_e": {"Si193": 3.03, "Cl196": -0.76}, "homo_lumo_gap_eV": {"r²SCAN+rVV10": 7.08, "HSE06-D3(BJ)": 7.89}}, {"state": "the adsorbed complex", "is": "a minimum off the path, the lowest that was found with the gas whole, which may lie at another site", "energy_eV": -0.75, "lengths_Å": {"Si193–Cl196": 1.99, "Cl194–Ga29": 2.52, "Cl194–F96": 3.0}, "bonded_neighbours_Å": {"Ga29": "F115 1.86, F77 1.87, F134 1.87, F96 1.87, F78 1.88, Cl194 2.52", "F96": "Ga29 1.87, Ga15 1.93", "Si193": "Cl196 1.99, Cl197 2.00, Cl195 2.01, Cl194 2.10", "Cl194": "Si193 2.10, Ga29 2.52", "Cl196": "Si193 1.99"}, "bader_charges_e": {"Ga29": 2.19, "F96": -0.75, "Si193": 3.02, "Cl194": -0.69, "Cl196": -0.72, "sum over the atoms from the gas": 0.13}, "gap_eV": {"r²SCAN+rVV10": 3.87, "HSE06-D3(BJ)": 4.91}, "dipole_e_Å": 0.92, "other_bonds_since_the_reactants": "Ga29–Cl194 formed"}, {"state": "the path's start", "is": "a minimum", "energy_eV": -0.52, "lengths_Å": {"Cl196–Ga44": 6.95, "Si193–F181": 3.79, "Si193–Cl196": 2.01}, "other_bonds_since_the_reactants": "Ga16–Cl195 and Ga31–F176 formed"}, {"state": "saddle 1", "is": "a saddle", "energy_eV": -0.52, "lengths_Å": {"Cl196–Ga44": 6.71, "Si193–F181": 3.61, "Si193–Cl196": 2.01}, "angles_deg": {"Si193–Cl196–Ga44": 90, "Cl196–Si193–F181": 74}, "imaginary_wavenumber_per_cm": 57, "bonded_neighbours_Å": {"Ga44": "F171 1.85, F174 1.87, F170 1.88, F172 1.89, Cl192 2.39, Cl191 2.74", "F181": "Ga45 1.75", "Si193": "Cl197 2.00, Cl194 2.00, Cl196 2.01, Cl195 2.09", "Cl196": "Si193 2.01"}, "bader_charges_e": {"Ga44": 2.1, "F181": -0.73, "Si193": 3.03, "Cl196": -0.74}, "gap_eV": {"r²SCAN+rVV10": 3.76, "HSE06-D3(BJ)": 4.78}, "dipole_e_Å": 1.01, "other_bonds_since_the_reactants": "Ga16–Cl195 and Ga31–F176 formed"}, {"state": "intermediate 1", "is": "a minimum", "energy_eV": -0.76, "lengths_Å": {"Cl196–Ga44": 6.87, "Si193–F181": 3.72, "Si193–Cl196": 2.01}, "bonded_neighbours_Å": {"Ga44": "F172 1.83, F170 1.84, F171 1.86, F174 1.86, Cl192 2.30", "F181": "Ga45 1.75", "Si193": "Cl194 2.00, Cl197 2.01, Cl196 2.01, Cl195 2.09", "Cl196": "Si193 2.01"}, "bader_charges_e": {"Ga44": 2.12, "F181": -0.73, "Si193": 3.03, "Cl196": -0.74}, "gap_eV": {"r²SCAN+rVV10": 3.35, "HSE06-D3(BJ)": 4.4}, "dipole_e_Å": 0.88, "other_bonds_since_the_reactants": "Ga16–Cl195 and Ga31–F176 formed, and Ga44–Cl191 parted"}, {"state": "intermediate 2", "is": "a minimum", "energy_eV": -0.51, "lengths_Å": {"Cl196–Ga44": 3.09, "Si193–F181": 3.05, "Si193–Cl196": 2.06}, "other_bonds_since_the_reactants": "Ga31–F176 formed, and Ga44–Cl191 parted"}, {"state": "saddle 2", "is": "a saddle", "energy_eV": -0.18, "lengths_Å": {"Cl196–Ga44": 2.34, "Si193–F181": 1.79, "Si193–Cl196": 2.42}, "angles_deg": {"Si193–Cl196–Ga44": 126, "Cl196–Si193–F181": 78}, "imaginary_wavenumber_per_cm": 57, "bonded_neighbours_Å": {"Ga44": "F171 1.87, F170 1.89, F174 1.92, F172 1.92, Cl196 2.34, Cl192 2.46", "F181": "Si193 1.79, Ga45 1.91", "Si193": "F181 1.79, Cl195 2.02, Cl197 2.05, Cl194 2.06, Cl196 2.42", "Cl196": "Ga44 2.34, Si193 2.42"}, "bader_charges_e": {"Ga44": 2.08, "F181": -0.85, "Si193": 3.02, "Cl196": -0.61}, "gap_eV": {"r²SCAN+rVV10": 3.11, "HSE06-D3(BJ)": 4.14}, "dipole_e_Å": 0.61, "other_bonds_since_the_reactants": "Ga31–F176 formed, and Ga44–Cl191 parted"}, {"state": "the path's end", "is": "a minimum", "energy_eV": -1.01, "lengths_Å": {"Cl196–Ga44": 2.17, "Si193–F181": 1.65, "Si193–Cl196": 3.65}, "bonded_neighbours_Å": {"Ga44": "F171 1.88, F170 1.89, F172 1.94, F174 1.97, Cl196 2.17, Cl192 2.62", "F181": "Si193 1.65, Ga45 2.04", "Si193": "F181 1.65, Cl194 1.99, Cl195 1.99, Cl197 2.00", "Cl196": "Ga44 2.17"}, "bader_charges_e": {"Ga44": 2.06, "F181": -0.86, "Si193": 3.12, "Cl196": -0.58}, "gap_eV": {"r²SCAN+rVV10": 2.85, "HSE06-D3(BJ)": 3.87}, "dipole_e_Å": 1.11, "other_bonds_since_the_reactants": "Ga31–F176 formed, and Ga44–Cl191 parted"}, {"state": "the surface after the step", "is": "a minimum", "lengths_Å": {"Cl196–Ga44": 4.01}, "bonded_neighbours_Å": {"Ga44": "F172 1.83, F170 1.84, F171 1.85, F174 1.86, Cl192 2.31", "Cl196": "Ga45 2.14"}, "bader_charges_e": {"Ga44": 2.12, "Cl196": -0.57}, "gap_eV": {"r²SCAN+rVV10": 3.27, "HSE06-D3(BJ)": 4.32}, "band_edges_from_the_vacuum_eV": {"r²SCAN+rVV10": {"highest_filled": -8.68, "lowest_empty": -5.41}, "HSE06-D3(BJ)": {"highest_filled": -9.36, "lowest_empty": -5.04}}, "dipole_e_Å": 0.46, "other_bonds_since_the_reactants": "Ga31–F176 and Ga45–Cl196 formed, and Ga44–Cl191 parted"}, {"state": "the leaving gas", "is": "a molecule of SiCl₃F", "lengths_Å": {"Si193–F181": 1.57}, "bonded_neighbours_Å": {"F181": "Si193 1.57", "Si193": "F181 1.57, Cl195 2.01, Cl197 2.01, Cl194 2.01"}, "bader_charges_e": {"F181": -0.86, "Si193": 3.14}, "homo_lumo_gap_eV": {"r²SCAN+rVV10": 7.46, "HSE06-D3(BJ)": 8.18}}]}, "structures": {"about": "Positions in Å of the reacting groups and the atoms that hold them, with the vacuum along +z. The minima and saddles are r²SCAN+rVV10's. The slab is periodic in its plane, so two bonded atoms may be printed a cell apart.", "the path's start": "Ga16 -2.57 4.16 14.78; Ga44 1.41 7.84 14.90; Ga45 1.04 4.25 15.10; F170 3.07 8.23 14.05; F171 0.99 9.59 15.36; F172 0.65 8.07 13.16; F174 1.63 6.01 14.54; F181 0.85 4.70 16.78; Cl191 3.16 7.94 16.72; Cl192 -0.66 7.36 16.07; Si193 -1.68 2.82 18.88; Cl194 -3.40 2.12 19.62; Cl195 -2.12 4.19 17.36; Cl196 -0.75 3.97 20.25; Cl197 -0.45 1.36 18.28", "saddle 1": "Ga16 -2.57 4.16 14.78; Ga44 1.36 7.84 14.86; Ga45 1.04 4.24 15.10; F170 3.03 8.21 14.09; F171 1.02 9.58 15.40; F172 0.62 8.08 13.14; F174 1.62 6.01 14.56; F181 0.84 4.68 16.78; Cl191 3.31 8.00 16.79; Cl192 -0.65 7.36 16.07; Si193 -1.50 2.88 18.87; Cl194 -3.13 2.17 19.78; Cl195 -2.15 4.18 17.37; Cl196 -0.46 4.08 20.11; Cl197 -0.32 1.40 18.21", "saddle 2": "Ga16 -2.67 4.15 14.63; Ga44 1.29 7.72 15.06; Ga45 1.01 4.15 14.99; F170 3.07 8.05 14.56; F171 1.04 9.52 15.45; F172 0.70 8.04 13.25; F174 1.40 5.90 14.47; F181 0.70 4.77 16.77; Cl191 4.90 8.74 17.06; Cl192 -0.89 7.45 16.16; Si193 1.41 5.08 18.38; Cl194 2.81 5.80 19.71; Cl195 -0.38 5.48 19.22; Cl196 2.01 7.10 17.19; Cl197 1.98 3.12 18.42", "the path's end": "Ga16 -2.69 4.14 14.64; Ga44 1.37 7.77 15.12; Ga45 1.00 4.13 14.95; F170 3.12 8.10 14.48; F171 0.95 9.58 15.39; F172 0.74 8.00 13.30; F174 1.35 5.88 14.56; F181 0.72 4.42 16.96; Cl191 4.96 8.83 17.02; Cl192 -0.97 7.48 16.26; Si193 1.12 3.97 18.49; Cl194 3.10 4.11 18.66; Cl195 0.12 5.24 19.66; Cl196 1.98 7.25 17.14; Cl197 0.46 2.09 18.66"}, "notes_on_the_results": {"doubts": ["By the path's start, Ga31–F176 formed too. The equation doesn't show that, and the energies include it.", "By intermediate 1, Ga44–Cl191 parted too. The equation doesn't show that, and the energies include it.", "At the path's start F176 has already moved 1.3 Å, and bonded to a new metal atom. That move's saddle wasn't sought, and may be the higher one.", "By saddle 2, Ga44–Cl191 parted too. The equation doesn't show that, so the barrier may be partly another reaction's."]}, "run_times": ["search for low forms with the learned potential PET-MAD and D3(BJ), 3 runs (192 atoms): 2,351 to 3,330 s each on 16 vCPUs (AMD EPYC).", "r²SCAN+rVV10 relaxation, with the learned potential PET-MAD choosing the steps, 12 runs (192 to 197 atoms): 59 to 830 s each on 16 vCPUs (AMD EPYC, Intel Xeon).", "r²SCAN+rVV10 single point, with a search for lower electronic states, 18 runs (192 to 197 atoms): 105 to 321 s each on 16 vCPUs (AMD EPYC, Intel Xeon, Intel Xeon 6975P-C).", "search for a molecule's low forms with the learned potential OrbMol-v2, 2 runs (5 atoms): 13 to 18 s each on 8 vCPUs (AMD EPYC).", "search for the step's paths with the learned potential PET-MAD and D3(BJ) (197 atoms): 13,210 s on 16 vCPUs (Intel Xeon).", "r²SCAN+rVV10 relaxation of a molecule in the DFT code, with the learned potential PET-MAD choosing the steps, 3 runs (5 atoms): 16 to 44 s each on 8 vCPUs (AMD EPYC, Intel Xeon).", "r²SCAN+rVV10 single point of a molecule in the DFT code, with a search for lower electronic states, 5 runs (5 atoms): 22 to 67 s each on 8 vCPUs (AMD EPYC, Intel Xeon).", "r²SCAN+rVV10 search for saddles and their ends in the DFT code, with the learned potential PET-MAD choosing the steps, 2 runs (197 atoms): 1,812 to 2,378 s each on 16 vCPUs (Intel Xeon).", "rev-vdW-DF2 single point of a molecule in the DFT code, with a search for lower electronic states, 4 runs (5 atoms): 15 to 97 s each on 8 vCPUs (AMD EPYC, Intel Xeon).", "RPBE single point of a molecule in the DFT code, with a search for lower electronic states, 4 runs (5 atoms): 8 to 171 s each on 8 vCPUs (AMD EPYC, Intel Xeon).", "HSE06-D3(BJ) single point of a molecule in the DFT code, with a search for lower electronic states, 4 runs (5 atoms): 16 to 84 s each on 8 vCPUs (AMD EPYC, Intel Xeon).", "ωB97M-V single point of a molecule in the DFT code, with a search for lower electronic states, 4 runs (5 atoms): 55 to 423 s each on 8 vCPUs (AMD EPYC, Intel Xeon).", "rev-vdW-DF2 single point, with a search for lower electronic states, 4 runs (192 atoms): 71 to 191 s each on 16 vCPUs (AMD EPYC, Intel Xeon).", "RPBE single point, with a search for lower electronic states, 4 runs (192 atoms): 50 to 219 s each on 16 vCPUs (AMD EPYC, Intel Xeon).", "HSE06-D3(BJ) single point, with a search for lower electronic states (192 atoms): 23 s on one H100.", "ωB97M-V single point, with a search for lower electronic states (192 atoms): 58 s on one H100.", "rev-vdW-DF2 single points on 6 structures in the DFT code, with a search for lower electronic states (197 atoms): 1,503 s on 16 vCPUs (Intel Xeon).", "RPBE single points on 6 structures in the DFT code, with a search for lower electronic states (197 atoms): 664 s on 16 vCPUs (Intel Xeon 6975P-C).", "HSE06-D3(BJ) single points on 6 structures in the DFT code, with a search for lower electronic states (197 atoms): 145 s on one H100.", "ωB97M-V single points on 6 structures in the DFT code, with a search for lower electronic states (197 atoms): 356 s on one H100.", "r²SCAN+rVV10 force constants by finite differences in the DFT code, 7 runs (192 to 197 atoms): 1,749 to 3,106 s each on 16 vCPUs (AMD EPYC, Intel Xeon).", "r²SCAN+rVV10 force constants by finite differences in the DFT code, 2 runs (5 atoms): 74 to 215 s each on 8 vCPUs (AMD EPYC, Intel Xeon).", "HSE06-D3(BJ) single point, with a search for lower electronic states, 3 runs (192 atoms): 20 to 22 s each on one H200.", "ωB97M-V single point, with a search for lower electronic states, 3 runs (192 atoms): 57 to 58 s each on one H200.", "r²SCAN+rVV10 relaxation of a molecule in the DFT code, with the learned potential OrbMol-v2 choosing the steps, 2 runs (5 atoms): 16 to 17 s each on 16 vCPUs (AMD EPYC)."]}